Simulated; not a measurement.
{"formula": "Rb2KPuF6", "space_group": "C2/m", "property": "effective masses", "method": {"name": "r²SCAN without spin–orbit coupling or phonons, as the bare bands' conductivity masses, averaged over each edge's carriers at 300 K", "program": "The DFT code and BoltzTraP2 26.3.1"}, "notes": ["A carrier's mass is the harmonic mean over directions.", "The distance to the next band is the least at one k-point, among the states within 0.1 eV of the edge.", "A density-of-states mass is that of one band with both spins which would hold as many carriers.", "The moments are held in their order, which a real crystal may have lost at 300 K. Another order, even of nearly the same energy, can halve or double a heavy mass.", "Values are capped at 50 mₑ. A heavier mass is only rough, and the interpolation's noise can make it far too light.", "In reality an actinide's 5f bands are much changed by spin–orbit coupling and by correlation, which are left out, so the figures for any edge that is made of them are only a rough guide.", "Coordinates of k are in the reciprocal axes of the conventional cell.", "The remaining notes are on the crystal's structure and ground state.", "A partly filled 5f shell has several states in r²SCAN, and a calculation can end in one that is up to 0.1 eV per atom above the lowest, with another gap and another ranking of the magnetic orders.", "r²SCAN puts the filled 5f levels of plutonium too high and the empty ones too low, so the real gap may be much wider than r²SCAN's, as it was by 1.5 to 2 eV in our tests of three dioxides.", "With spin–orbit coupling a gap in r²SCAN is usually too narrow, so it needn't be nearer the real one than the gap without.", "r²SCAN can choose the wrong magnetic order, or give one to a crystal that really has none."], "caution": "Some of these results are doubtful; see the notes after them.", "structure": {"cell": {"a": 11.645, "b": 6.574, "c": 6.71, "beta": 125.48}, "sites": [["Rb", "4i", 0.25, 0, 0.7696], ["K", "2a", 0, 0, 0], ["Pu", "2d", 0, 0.5, 0.5], ["F", "4i", 0.2682, 0, 0.3742], ["F", "8j", 0.065, 0.2639, 0.7951]], "relaxed_in": "r²SCAN", "starting_structure": "a calculated one from the Alexandria database"}, "values": {"electron_mass_mₑ": "over 50", "electron_masses_by_direction_mₑ": {"along b": "over 50", "at 10° from c": "over 50", "at 10° from the normal to the bc plane": "over 50"}, "electron_density_of_states_mass_mₑ": 28, "effective_density_of_conduction_states_at_300_K_per_cm3": 3.8e+21, "conduction_bottom_at": "zone-boundary point k = (0, 0, 0.5)", "distance_to_the_next_conduction_band_of_its_spin_eV": 0.05, "distance_to_the_conduction_bottom_of_the_other_spin_eV": 0.42, "hole_mass_mₑ": "over 50", "hole_masses_by_direction_mₑ": {"at 10° from a": "over 50", "along b": "over 50", "at 10° from the normal to the ab plane": "over 50"}, "hole_density_of_states_mass_mₑ": 30, "effective_density_of_valence_states_at_300_K_per_cm3": 4.1e+21, "valence_top_at": "zone-boundary point k = (1, 0, 0)", "distance_to_the_next_valence_band_of_its_spin_eV": 0.17, "distance_to_the_valence_top_of_the_other_spin_eV": "over 3"}, "ground_state": {"method": "r²SCAN", "program": "dft", "energy_above_hull_meV_per_atom": 36, "magnetic_order": "ferromagnetic", "kind_of_order_is_decided_in_this_method": false}, "notes_on_the_results": {"notes": ["The conduction band comes within 0.02 eV of its bottom at the zone-boundary point k = (1, 0, −0.5) too.", "Electrons, whose edge lies at the zone-boundary point k = (0, 0, 0.5): 300 mₑ along b, 310 at 10° from c and 1400 at 10° from the normal to the bc plane, with a harmonic mean of 410. Their band comes within 0.02 eV of that edge at the zone-boundary point k = (1, 0, −0.5), where the gap counts as direct. Their density-of-states mass, that of one band with both spins which would hold as many carriers as all their valleys do, is 28.2 mₑ. At the edge's own wavevector, the next band of its spin lies 0.06 eV higher. Among the states within 0.1 eV of the edge, that vertical distance falls to about 0.05 eV. The other spin's edge lies about 0.42 eV higher.", "The valence band comes within 0.02 eV of its top at the zone-boundary point k = (1, 0, −0.5) too.", "Holes, whose edge lies at the zone-boundary point k = (1, 0, 0): 1500 mₑ at 10° from a, 6000 along b and 12000 at 10° from the normal to the ab plane, with a harmonic mean of 3200. Their band comes within 0.02 eV of that edge at the zone-boundary point k = (1, 0, −0.5), where the gap counts as direct. Their density-of-states mass, that of one band with both spins which would hold as many carriers as all their valleys do, is 29.7 mₑ. At the edge's own wavevector, the next band of its spin lies 0.18 eV lower. Among the states within 0.1 eV of the edge, that vertical distance falls to about 0.17 eV. The other spin's edge lies about 5.04 eV lower.", "HSE06 puts the conduction bottom at Γ, so the electrons' masses may differ from these.", "HSE06 puts the valence top at Γ, so the holes' masses may differ from these.", "The gap of these bands, 1.34 eV, is well under HSE06's, 3.40, so their edges may be other states than the real ones, or have other shapes.", "The remaining notes are on the crystal's structure and ground state.", "The ground state's moments on plutonium are the spins alone, without the orbital moments that spin–orbit coupling brings. The real moments on plutonium, and their order, may be quite different, or they may vanish.", "The magnetic order is undecided, since the lowest states are too close to rank with confidence."], "on_the_method": {"known_error": "We have no test on magnets or on bands as narrow as its electrons' and holes', whose masses depend strongly on the functional, and whose real carriers often hop as small polarons."}}, "run_times": {"this_property": ["r²SCAN single point with band energies, 6 runs (10 atoms, 192 k-points, spin-polarised): from 37 s (bands at 5 k-points) to 89 s (bands at 320 k-points) on 16 vCPUs (Intel Xeon), summing to 5.8 min.", "BoltzTraP2, band interpolation and Boltzmann transport (10 atoms, 7 bands, 119 irreducible k-points): 9 s on 4 vCPUs (AMD EPYC).", "Together these used 93 vCPU-minutes."]}}